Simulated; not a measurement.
{"formula": "MgHfAu2", "space_group": "Fm-3m", "property": "orbital make-up of the electronic states", "method": {"name": "r²SCAN, with Löwdin's projections of the states", "program": "our DFT code", "known_error": "In our tests on 61 crystals, our DFT code and VASP agreed within 0.05 eV on a centre and 1 point on a share nine times in ten, but another choice of orbitals often changes a share by 10 to 60% of itself, and typically moves a centre by 0.1 eV, or by 0.3 for an early metal's d and 0.7 for a metal's p."}, "notes": ["Our DFT code projects the states on free atoms' orbitals, made orthogonal by Löwdin's method, and our own script averages over energy, so counts and shares are approximate.", "A shell's centre is the mean energy of the middle 80% of its filled states, over all its element's atoms, and its marks are the means around their 10% and 90% points. Its count includes its share of the bonds, so a formally empty shell has one too.", "Energies are from the Fermi level, and states are counted down to −12 eV, or −17 for Hf 5d. A shell may have gaps between its marks, so its centre is a mean and needn't be a level. Weight in a distant band can pull a mark far out, and the centre too.", "Densities of states are of both spins, and are converged to about 5%, except beside narrow peaks and in dips. Those at the Fermi level are averaged over about 0.1 eV, so beside a steep edge they take in its tail.", "The rest of the states lies in shells that aren't named, such as most elements' outer s, or in no orbital, as between the atoms. Most metals' empty p shells aren't projected on, so their neighbours' counts and shares take in part of that weight.", "These states are calculated without spin–orbit coupling, which would split Au 5d and Hf 5d."], "values": {"filled_shells": {"Hf 5d": {"electrons_per_atom": 3.4, "centre_eV": -2.77, "lower_mark_eV": -6.3, "upper_mark_eV": -0.3}, "Au 5d": {"electrons_per_atom": 9.6, "centre_eV": -5.32, "lower_mark_eV": -6.3, "upper_mark_eV": -4.0}}, "states_at_the_fermi_level_per_eV_per_atom": 0.48, "mean_states_per_eV_per_atom_in_ranges_from_the_fermi_level": {"−1.5 to 0 eV": 0.49, "−0.3 to 0 eV": 0.53, "0 to 0.3 eV": 0.37, "0 to 1.5 eV": 0.35}, "shares_at_the_fermi_level_percent": {"Hf 5d": 61, "Au 5d": 12, "the rest": 27}, "states_at_the_fermi_level_per_eV_per_atom_of_its_element": {"Hf 5d": 1.18, "Au 5d": 0.12}}, "structure": {"cell": {"a": 6.649}, "sites": [["Mg", "4a", 0, 0, 0], ["Hf", "4b", 0.5, 0.5, 0.5], ["Au", "8c", 0.25, 0.25, 0.25]], "relaxed_in": "r²SCAN", "starting_structure": "a calculated one from the Alexandria database"}, "ground_state": {"method": "r²SCAN", "program": "our DFT code", "energy_above_hull_meV_per_atom": 2, "magnetic_order": "none"}, "notes_on_the_results": {"notes": ["Within 1.5 eV of the Fermi level the density of states, per eV and atom and averaged over about 0.1 eV, is highest (0.65) at the upper end of that range. Within 1.5 eV of the Fermi level it is lowest (0.27) at +1.20 eV."]}, "run_times": {"this_property": ["Our DFT code, r²SCAN single point with density of states (4 atoms, 9×9×9 k-mesh, 17×17×17 k-mesh for the density of states): 13 s on 4 vCPUs (AMD EPYC)."]}}